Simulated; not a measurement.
{"formula": "Sm3Ti3O8Se2", "space_group": "P2_1/m", "property": "effective masses", "method": {"name": "r²SCAN+U without spin–orbit coupling or phonons, as the bare bands' conductivity masses, averaged over each edge's carriers at 300 K", "program": "Our DFT code and BoltzTraP2 26.3.1"}, "notes": ["A carrier's mass is the harmonic mean over directions.", "The distance to the next band is the least at one k-point, among the states within 0.1 eV of the edge.", "Real 4f levels, which are left out, can lie within the gap, and then take the place of a band edge.", "The moments are held in their order, which a real crystal may have lost at 300 K. Another order, even of nearly the same energy, can halve or double a heavy mass.", "Values are capped at 50 mₑ. A heavier mass is only rough, and the interpolation's noise can make it far too light.", "These masses can depend strongly on the U, and with the same U two codes differed by a quarter in one of our tests. Real carriers in such a crystal may hop as small polarons, which are left out.", "Coordinates of k are in the reciprocal axes of the conventional cell.", "The remaining notes are on the crystal's structure and ground state.", "Sm is calculated as trivalent, with its 4f electrons held in the core, so their moment and levels are left out. Its PAW file is pslibrary's, regenerated with an added f projector that was set by agreement with VASP.", "Sm's empty 4f level may really lie below the conduction band, and narrow the gap.", "r²SCAN+U can choose the wrong magnetic order, or give one to a crystal that really has none.", "A U can give moments to a compound with one d electron that really has none, as it does the metal SrVO₃, and VO₂, whose ions really pair."], "caution": "Some of these results are doubtful; see the notes after them.", "structure": {"cell": {"a": 9.874, "b": 3.857, "c": 13.457, "beta": 111.08}, "sites": [["Sm", "2e", 0.0502, 0.25, 0.1624], ["Sm", "2e", 0.4113, 0.25, 0.5919], ["Sm", "2e", 0.5865, 0.25, 0.9165], ["Ti", "2e", 0.6831, 0.25, 0.2288], ["Ti", "2e", 0.8074, 0.25, 0.5977], ["Ti", "2e", 0.9465, 0.25, 0.4028], ["O", "2e", 0.0017, 0.25, 0.5718], ["O", "2e", 0.1771, 0.25, 0.4284], ["O", "2e", 0.3617, 0.25, 0.7644], ["O", "2e", 0.5559, 0.25, 0.0831], ["O", "2e", 0.6106, 0.25, 0.5306], ["O", "2e", 0.7381, 0.25, 0.3874], ["O", "2e", 0.8729, 0.25, 0.2432], ["O", "2e", 0.8803, 0.25, 0.74], ["Se", "2e", 0.1613, 0.25, 0.9825], ["Se", "2e", 0.3859, 0.25, 0.2524]], "relaxed_in": "r²SCAN+U (U = 1.4 eV on Ti)", "starting_structure": "a calculated one from the Materials Project"}, "values": {"electron_mass_mₑ": 2.0, "electron_masses_by_direction_mₑ": {"along b": 0.89, "along a": 3.1, "normal to the ab plane": 44}, "electron_density_of_states_mass_mₑ": 2.5, "effective_density_of_conduction_states_at_300_K_per_cm3": 9.8e+19, "conduction_bottom_at": "Γ", "distance_to_the_next_conduction_band_of_its_spin_eV": 0.2, "hole_mass_mₑ": 16, "hole_masses_by_direction_mₑ": {"along a": 5.7, "along b": "over 50", "normal to the ab plane": "over 50"}, "hole_density_of_states_mass_mₑ": 15, "effective_density_of_valence_states_at_300_K_per_cm3": 1.5e+21, "valence_top_at": "near k = (0, 0.19, 0.47)", "distance_to_the_next_valence_band_of_its_spin_eV": 0.81}, "ground_state": {"method": "r²SCAN+U", "program": "our DFT code", "energy_above_hull_meV_per_atom": 0, "magnetic_order_without_4f_moments": "antiferromagnetic"}, "notes_on_the_results": {"notes": ["The valence band comes within 0.02 eV of its top at Γ too.", "Holes, whose edge lies at a point near k = (0, 0.19, 0.47): 5.67 mₑ along a, 73 along b and 1000 normal to the ab plane, with a harmonic mean of 15.7. Their band comes within 0.02 eV of that edge at Γ, where the gap counts as direct. Their density-of-states mass, with all bands and valleys, is 15.2 mₑ. At the edge's own wavevector, the next band of its spin lies 1.20 eV lower. Among the states within 0.1 eV of the edge, that vertical distance falls to about 0.81 eV.", "The gap of these bands, 0.89 eV, is well under HSE06's, 1.64, but HSE06 can overstate the gaps of such compounds, so either may be the nearer."], "on_the_method": {"known_error": "We have no test on magnets or on bands as narrow as its holes', whose masses depend strongly on the functional and the U, and whose real carriers often hop as small polarons."}}, "run_times": {"this_property": ["Our DFT code, r²SCAN+U single point with band energies, 6 runs (32 atoms, 80 k-points, spin-polarised): from 1.7 min (bands at 64 k-points) to 11 min (bands at 305 k-points) on 16 vCPUs, summing to 34 min.", "BoltzTraP2, band interpolation and Boltzmann transport (32 atoms, 8 bands, 473 irreducible k-points): 5 s on 4 vCPUs (AMD EPYC).", "Together these used 9.0 vCPU-hours."]}}